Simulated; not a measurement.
{"formula": "ScW2", "space_group": "Fd-3m", "property": "optical response and colour of a metal", "method": {"name": "r²SCAN", "program": "dft", "known_error": "In our tests on 21 metals, its reflectance near 633 nm missed the measured one by 4 percentage points in the median, but by 19 to 28 in copper, TiN and AuAl₂, and in an earlier test by 38 in VN."}, "notes": ["The spectrum is that of independent particles, without local fields or spin–orbit coupling. The free electrons' damping isn't calculated, but taken as 0.1 eV. The transitions between bands are smeared by 0.1 eV, and their lifetimes, which would smooth peaks and dips, are left out.", "A reflectance is a flat surface's at normal incidence, and the colour is that of its mirror reflection in daylight. They and ε are means over polarisations. The film is free-standing and has that mean ε, and the sunlight is AM1.5G. The sphere is far smaller than the wavelength, and a value for a range is a mean over photon energy.", "The lowest plasmon is taken as the first energy at which ε₁ rises through zero with an ε₂ under 2, or under 5 if that zero is sharp. The strongest peak of energy loss can lie far higher. Over 8 eV ε₁ often grazes zero, so the plasmon can be many eV wide, and another zero could have counted. Its energy hasn't been tested against measurement."], "structure": {"origin_choice": 2, "cell": {"a": 7.614}, "sites": [["Sc", "8a", 0.125, 0.125, 0.125], ["W", "16d", 0.5, 0.5, 0.5]], "relaxed_in": "r²SCAN", "starting_structure": "a calculated one from the Open Quantum Materials Database"}, "values": {"unscreened_plasma_energy_of_free_electrons_eV": 5.25, "lowest_plasmon_eV": 19.11, "interband_onset_eV": null, "reflectance_percent": {"450 nm": 60, "550 nm": 64, "633 nm": 57, "650 nm": 56}, "permittivity_at_633_nm": {"ε1": 6.8, "ε2": 30}, "interband_ε2": {"0.5 eV": 99, "0.75 eV": 56, "1 eV": 35, "1.25 eV": 25, "1.5 eV": 20, "2 eV": 31, "3 eV": 14, "5 eV": 12}, "colour_CIELAB": {"L*": 83, "a*": -5, "b*": 2, "C*": 6}, "sunlight_absorbed_by_an_opaque_piece_percent": 37, "daylight_through_a_10_nm_film_percent": 13, "absorption_of_a_small_sphere_in_water_um2_per_um3": {"400 to 700 nm": 12, "700 to 1350 nm": 5.2}, "mean_interband_ε2_from_800_to_2500_nm": 42}, "ground_state": {"method": "r²SCAN", "program": "dft", "energy_above_hull_meV_per_atom": 86, "magnetic_order": "none"}, "notes_on_the_results": {"notes": ["The mean ε₁ first rises through zero at 1.50 eV, but with an ε₂ of 21 that is too damped to count as a plasmon. The lowest zero that is sharp, or has little loss, is the plasmon at 19.11 eV.", "Up to 8 eV, the mean ε₂ of the transitions between bands has a local peak of 35 at 2.2 eV. It is already over 1 at 0.3 eV, the lowest energy that is looked at, so no onset is given. A clear window, in which it stays under 1 just above the plasmon, is looked for only where the plasmon lies under 5 eV.", "Between 0.5 and 5 eV, a small sphere of it in water absorbs with its most prominent peak at 1.48 eV, where its cross-section for each volume is 7.6 μm² per μm³ and ε is −0.98 + 20i. By 5 eV that cross-section has risen further, to 43. The sphere's plasmon needs ε₁ near −3.5 and a small ε₂."]}, "run_times": {"this_property": ["r²SCAN single point with independent-particle optics (6 atoms, 8×8×8 k-mesh, 105 bands, k·p interpolation between the k-points): 40 s on 4 vCPUs (Intel Xeon)."]}}